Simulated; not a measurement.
{"formula": "La5BiSe4", "space_group": "Immm", "property": "orbital make-up of the electronic states", "method": {"name": "r²SCAN+rVV10, with Löwdin's projections of the states", "program": "our DFT code", "known_error": "In our tests on 61 crystals, our DFT code and VASP agreed within 0.05 eV on a centre and 1 point on a share nine times in ten, but another choice of orbitals often changes a share by 10 to 60% of itself, and typically moves a centre by 0.1 eV, or by 0.3 for an early metal's d and 0.7 for a metal's p."}, "notes": ["Our DFT code projects the states on free atoms' orbitals, made orthogonal by Löwdin's method, and our own script averages over energy, so counts and shares are approximate.", "A shell's centre is the mean energy of the middle 80% of its filled states, over all its element's atoms, and its marks are the means around their 10% and 90% points. Its count includes its share of the bonds, so a formally empty shell has one too.", "Energies are from the Fermi level, and states are counted down to −12 eV, or −17 for La 5d, Bi 6s, Bi 6p and Se 4p. A shell may have gaps between its marks, so its centre is a mean and needn't be a level. Weight in a distant band can pull a mark far out, and the centre too.", "Densities of states are of both spins, and are converged to about 5%, except beside narrow peaks and in dips. Those at the Fermi level are averaged over about 0.1 eV, so beside a steep edge they take in its tail.", "The rest of the states lies in shells that aren't named, such as most elements' outer s, or in no orbital, as between the atoms. Most metals' empty p shells aren't projected on, so their neighbours' counts and shares take in part of that weight.", "The d shell of La is wide enough to take in part of the neighbours' states, so its weight in the filled states and at the Fermi level can be too high.", "The f shell of La is empty in the free atom, so its count is mixed in from other states, and its weight in the filled states and at the Fermi level depends much on the projection.", "These states are calculated without spin–orbit coupling, which would split Bi 6p and Se 4p."], "values": {"filled_shells": {"La 5d": {"electrons_per_atom": 2.1, "centre_eV": null, "lower_mark_eV": null, "upper_mark_eV": -0.3}, "La 4f": {"electrons_per_atom": 0.2, "centre_eV": -2.14, "lower_mark_eV": -4.6, "upper_mark_eV": -0.1}, "Bi 6s": {"electrons_per_atom": 1.5, "centre_eV": -11.0, "lower_mark_eV": -11.2, "upper_mark_eV": -10.7}, "Bi 6p": {"electrons_per_atom": 3.6, "centre_eV": -2.47, "lower_mark_eV": -3.5, "upper_mark_eV": -1.7}, "Se 4p": {"electrons_per_atom": 4.5, "centre_eV": -4.4, "lower_mark_eV": -5.2, "upper_mark_eV": -3.7}}, "states_at_the_fermi_level_per_eV_per_atom": 0.56, "mean_states_per_eV_per_atom_in_ranges_from_the_fermi_level": {"−1.5 to 0 eV": 0.27, "−0.3 to 0 eV": 0.47, "0 to 0.3 eV": 0.62, "0 to 1.5 eV": 1.52}, "shares_at_the_fermi_level_percent": {"La 5d": 71, "La 4f": 17, "Se 4p": 4, "Bi 6p": 2, "the rest": 5}, "states_at_the_fermi_level_per_eV_per_atom_of_its_element": {"La 5d": 0.8, "La 4f": 0.19, "Bi 6s": 0.004, "Bi 6p": 0.12, "Se 4p": 0.062}}, "structure": {"cell": {"a": 4.38, "b": 6.214, "c": 21.866}, "sites": [["La", "2a", 0, 0, 0], ["La", "4i", 0, 0, 0.1996], ["La", "4i", 0, 0, 0.3918], ["Bi", "2d", 0.5, 0, 0.5], ["Se", "4j", 0.5, 0, 0.1005], ["Se", "4j", 0.5, 0, 0.2962]], "relaxed_in": "r²SCAN+rVV10", "starting_structure": "a calculated one from the Alexandria database"}, "ground_state": {"method": "r²SCAN+rVV10", "program": "our DFT code", "energy_above_hull_meV_per_atom": 28, "magnetic_order": "none"}, "notes_on_the_results": {"notes": ["Part of La 5d lies far down, among the s bands, which pull its lower mark down to −8.8 eV, and can pull its centre too, which comes out at −3.12 eV, so neither is given as a value.", "Within 1.5 eV of the Fermi level the density of states, per eV and atom and averaged over about 0.1 eV, is highest (7.32) at the upper end of that range. Within 1.5 eV of the Fermi level it is lowest (0.077) at −1.45 eV."]}, "run_times": {"this_property": ["Our DFT code, r²SCAN+rVV10 single point with density of states (10 atoms, 8×8×8 k-mesh, 15×15×15 k-mesh for the density of states): 88 s on 16 vCPUs (AMD EPYC)."]}}